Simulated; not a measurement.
{"formula": "HfPtGa", "space_group": "P-62c", "property": "orbital make-up of the electronic states", "method": {"name": "r²SCAN, with Löwdin's projections of the states", "program": "our DFT code", "known_error": "In our tests on 61 crystals, our DFT code and VASP agreed within 0.05 eV on a centre and 1 point on a share nine times in ten, but another choice of orbitals often changes a share by 10 to 60% of itself, and typically moves a centre by 0.1 eV, or by 0.3 for an early metal's d and 0.7 for a metal's p."}, "notes": ["Our DFT code projects the states on free atoms' orbitals, made orthogonal by Löwdin's method, and our own script averages over energy, so counts and shares are approximate.", "A shell's centre is the mean energy of the middle 80% of its filled states, over all its element's atoms, and its marks are the means around their 10% and 90% points. Its count includes its share of the bonds, so a formally empty shell has one too.", "Energies are from the Fermi level, and states are counted down to −12 eV, or −17 for Hf 5d, Ga 4s and Ga 4p. A shell may have gaps between its marks, so its centre is a mean and needn't be a level. Weight in a distant band can pull a mark far out, and the centre too.", "Densities of states are of both spins, and are converged to about 5%, except beside narrow peaks and in dips. Those at the Fermi level are averaged over about 0.1 eV, so beside a steep edge they take in its tail.", "The rest of the states lies in shells that aren't named, such as most elements' outer s, or in no orbital, as between the atoms. Most metals' empty p shells aren't projected on, so their neighbours' counts and shares take in part of that weight.", "These states are calculated without spin–orbit coupling, which would split Hf 5d and Pt 5d."], "structure": {"cell": {"a": 7.125, "c": 7.042}, "sites": [["Hf", "6h", 0.0235, 0.4085, 0.25], ["Pt", "2b", 0, 0, 0.25], ["Pt", "4f", "1/3", "2/3", 0.5328], ["Ga", "6g", 0.7323, 0, 0]], "relaxed_in": "r²SCAN", "starting_structure": "a calculated one from the Materials Project"}, "values": {"filled_shells": {"Hf 5d": {"electrons_per_atom": 2.9, "centre_eV": -3.0, "lower_mark_eV": -6.6, "upper_mark_eV": -0.5}, "Pt 5d": {"electrons_per_atom": 8.8, "centre_eV": -4.33, "lower_mark_eV": -5.7, "upper_mark_eV": -2.6}, "Ga 4s": {"electrons_per_atom": 1.1, "centre_eV": -7.25, "lower_mark_eV": -9.6, "upper_mark_eV": -2.4}, "Ga 4p": {"electrons_per_atom": 2.4, "centre_eV": -3.46, "lower_mark_eV": -7.2, "upper_mark_eV": -0.6}}, "states_at_the_fermi_level_per_eV_per_atom": 0.34, "mean_states_per_eV_per_atom_in_ranges_from_the_fermi_level": {"−1.5 to 0 eV": 0.52, "−0.3 to 0 eV": 0.31, "0 to 0.3 eV": 0.23, "0 to 1.5 eV": 0.41}, "shares_at_the_fermi_level_percent": {"Hf 5d": 54, "Ga 4p": 18, "Pt 5d": 15, "Ga 4s": 2, "the rest": 12}, "states_at_the_fermi_level_per_eV_per_atom_of_its_element": {"Hf 5d": 0.55, "Pt 5d": 0.15, "Ga 4s": 0.018, "Ga 4p": 0.18}}, "ground_state": {"method": "r²SCAN", "program": "our DFT code", "energy_above_hull_meV_per_atom": 0, "magnetic_order": "none"}, "notes_on_the_results": {"notes": ["Within 1.5 eV of the Fermi level the density of states, per eV and atom and averaged over about 0.1 eV, is highest (0.82) at the upper end of that range. Within 1.5 eV of the Fermi level it is lowest (0.096) at +0.35 eV.", "The remaining notes are on the crystal's structure and ground state.", "Spin–orbit coupling takes the ground state's density of states at the Fermi level from 0.34 to 0.26 per eV per atom."]}, "run_times": {"this_property": ["Our DFT code, r²SCAN single point with density of states (18 atoms, 180 k-points, 1,210-point k-mesh for the density of states): 94 s on 16 vCPUs (AMD EPYC)."]}}